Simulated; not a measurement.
{"reaction": "MoOBr3 + H2 → Mo(O)HBr2 + HBr", "what": "Exchange of Br in tribromooxomolybdenum with H2, in the gas", "about": "Each species is calculated as one uncharged molecule in vacuum, in its lowest form found, whatever its form in a real solid, liquid or vapour. Molecules are chosen to fill series, and some have never been made.", "series": ["Exchange of X in Mo(O)X3 with H2, in the gas", "Exchange of Br in MoOBr3 with a co-reactant, in the gas"], "method": {"program": "The DFT code, in Gaussian basis sets, with all electrons and scalar relativity (X2C).", "structures": "Shapes, conformers and spins were searched with the learned potential OrbMol-v2. The lowest few of each spin were then relaxed in PBE0-D3(BJ), which also gave the harmonic vibrations. That used x2c-TZVPPall on C and H, and the energies' basis on other atoms.", "energies": "Single points on those structures, each with a search for lower electronic states, in x2c-TZVPPall (quadruple zeta from K on) with added diffuse functions, and with no counterpoise correction. Open shells are unrestricted, and so is a singlet where that lowers it. Each species has the spin that is lowest in ωB97M-V, which is the main method. ωB97M(2) is a double hybrid. Its second-order term can fail badly for a partly filled d shell, above all in the first row.", "CCSD(T)": "On restricted Hartree–Fock orbitals, in x2c-TZVPPall, plus MP2's change on going to x2c-QZVPPall with added diffuse functions. Hf to Hg instead have cc-pwCVTZ-PP and cc-pwCVQZ-PP, with core potentials. The valence is correlated, with any shells just under it, and the rest is frozen. It isn't extrapolated to a complete basis.", "thermal_terms": "An ideal gas at 1 bar, of rigid rotors with PBE0-D3(BJ)'s unscaled harmonic vibrations. The entropy of modes under about 100 cm⁻¹ is damped by Grimme's formula. Only one conformer counts, so entropies and free energies of floppy molecules are rough. All the methods share these terms, and the spin–orbit shift.", "charges_and_bond_orders": "Intrinsic charges and spin populations come from the DFT code's own form of intrinsic atomic orbitals, and bond orders are Wiberg–Mayer indices in similar orbitals.", "spin_orbit_coupling": "Its shift is that of self-consistent two-component PBE0, in a triple-zeta basis with spin–orbit core potentials on heavy atoms. A light degenerate radical has its first-order lowering instead, and a free F, Cl or Br atom has its hydride's shift plus that lowering (an atom's from the DFT code's built-in PBE atom)."}, "check_against_measurements": "This reaction counts as unchecked, as the check had too few cases like it. On 30 measured exchange enthalpies (nearly all the mean, per ligand, of replacing all of a centre's halides, methyls or hydrides with HF or water), ωB97M-V is off by a mean of 5 kJ/mol (11%), and passes the marks that were set beforehand.", "check_of_the_search": "Of 139 random reactions that were searched again, with 2.5 times the effort and other random starts, 0 of 263 species and 2 of 32 saddles came out over 4 kJ/mol lower. The largest fall in a barrier was 41 kJ/mol (13%). The reaction enthalpies moved by a mean of 0.1 kJ/mol (0.04%). That leaves out 1 whose repeat hadn't ended.", "products_less_reactants": {"enthalpy_at_298_K_kJ_per_mol": {"ωB97M-V": 81.1, "PBE0-D3(BJ)": 91.3, "r²SCAN-D4": 103.2, "ωB97M(2)": 96.2, "CCSD(T)": 85.6}, "agreement": "The 5 values agree on its sign. They span 22 kJ/mol, or 27% of ωB97M-V's.", "its_parts_kJ_per_mol": {"ωB97M-V electronic energy": 79.4, "spin–orbit shift": 0.4, "PBE0-D3(BJ) zero-point energy": 5.4, "heating to 298 K": -4.1}, "PBE0-D3(BJ)_entropy_at_298_K_J_per_mol_K": 29, "ωB97M-V_Gibbs_energy_at_1_bar_kJ_per_mol": {"298 K": 73, "500 K": 66, "700 K": 60}, "D3(BJ)_dispersion's_part_of_PBE0's_value_kJ_per_mol": 6.8}, "barrier": {"path": "One step, in the reactant's spin, in which one molecule of the co-reactant binds to the centre, and passes a hydrogen to the leaving ligand's donor atom. No other mechanism was searched, and one may be faster.", "search": "It's the lowest found in 16 tries with the learned potential OrbMol-v2, refined in PBE0-D3(BJ). It was followed downhill to both sides in PBE0-D3(BJ) too.", "check_against_measurements": "This kind of step is unchecked, as the check had no such case. A check on 9 measured activation energies (of β-hydride elimination from alkyls of B, Al and Ga, and of the decay of SiH4, Si2H6 and GeH4) missed its marks, as only 5 gave a saddle in PBE0. With ωB97M-V added for such saddles, 9 of the same cases give one, and ωB97M-V is off by a mean of 10 kJ/mol (6.3%), and most on Si2H6, whose saddle lies under its products. Its changes between like molecules are 83% off, and too few are clear for a verdict.", "from_the_separate_reactants_to_the_saddle_without_tunnelling": {"enthalpy_at_298_K_kJ_per_mol": {"ωB97M-V": 99.3, "PBE0-D3(BJ)": 99.9, "r²SCAN-D4": 111.9, "ωB97M(2)": 110.1, "CCSD(T)": 104.0}, "agreement": "The 5 values agree on its sign. They span 13 kJ/mol, or 13% of ωB97M-V's.", "its_parts_kJ_per_mol": {"ωB97M-V electronic energy": 97.8, "spin–orbit shift": 0.3, "PBE0-D3(BJ) zero-point energy": 7.6, "heating to 298 K": -6.5}, "PBE0-D3(BJ)_entropy_at_298_K_J_per_mol_K": -111, "ωB97M-V_Gibbs_energy_at_1_bar_kJ_per_mol": {"298 K": 132, "500 K": 156, "700 K": 179}, "D3(BJ)_dispersion's_part_of_PBE0's_value_kJ_per_mol": -4.7}, "saddle_in_PBE0-D3(BJ)": {"imaginary_wavenumber_cm⁻¹": 498, "breaking": [{"bond": "H–H", "length_Å": 1.631, "order": 0.08}, {"bond": "Mo–Br", "length_Å": 2.796, "order": 0.32}], "forming": [{"bond": "Br–H", "length_Å": 1.462, "order": 0.83}, {"bond": "Mo–H", "length_Å": 1.725, "order": 0.69}], "moving_hydrogen's_intrinsic_charge_e": 0.19, "centre's_intrinsic_charge_e": 1.16, "atoms_Å": "Mo 0.000 0.000 0.000; O -0.006 -1.078 -1.232; Br -1.975 -0.514 1.281; Br 1.784 1.866 -1.075; Br 1.611 -0.285 1.818; H -0.929 1.361 -0.508; H 0.350 2.142 -1.151"}}, "rates": {"method": "Transition-state theory for this one path, with no tunnelling or recrossing, for a free precursor molecule in 100 Pa of the co-reactant. It's capped where the step or its reverse would outrun the collisions of hard spheres 5 Å across. It's the forward rate alone, in the high-pressure limit, so a small molecule at a reactor's pressure can be far slower, and a surface far faster. The rates aren't checked against measurements, and an error of 10 kJ/mol changes one 8-fold at 300 °C. The methods share their entropies, whose error can be tenfold too, and isn't in the spread.", "200 °C": {"log10_of_the_rate_per_s": {"ωB97M-V": -6.8, "PBE0-D3(BJ)": -6.9, "r²SCAN-D4": -8.2, "ωB97M(2)": -8.0, "CCSD(T)": -7.4}, "spread_across_methods_in_powers_of_ten": 1.4, "in_ωB97M-V": {"set_by": "the saddle", "ΔH_kJ_per_mol": 97, "log10_of_the_prefactor_of_exp(−ΔH/RT)_per_s": 3.9}}, "300 °C": {"log10_of_the_rate_per_s": {"ωB97M-V": -4.9, "PBE0-D3(BJ)": -5.0, "r²SCAN-D4": -6.0, "ωB97M(2)": -5.9, "CCSD(T)": -5.3}, "spread_across_methods_in_powers_of_ten": 1.1, "in_ωB97M-V": {"set_by": "the saddle", "ΔH_kJ_per_mol": 97, "log10_of_the_prefactor_of_exp(−ΔH/RT)_per_s": 3.9}}, "400 °C": {"log10_of_the_rate_per_s": {"ωB97M-V": -3.5, "PBE0-D3(BJ)": -3.6, "r²SCAN-D4": -4.5, "ωB97M(2)": -4.4, "CCSD(T)": -3.9}, "spread_across_methods_in_powers_of_ten": 1.0, "in_ωB97M-V": {"set_by": "the saddle", "ΔH_kJ_per_mol": 96, "log10_of_the_prefactor_of_exp(−ΔH/RT)_per_s": 3.9}}}, "species": [{"species": "MoOBr3", "name": "tribromooxomolybdenum", "formula": "Br3MoO", "spin": "doublet", "⟨S²⟩_in_ωB97M-V": 0.756, "starts_relaxed": {"by the learned potential": 16, "by DFT, until clearly higher": 5}, "in_PBE0-D3(BJ)": {"bonds_to_the_centre": [{"ligand": "O", "count": 1, "distances_Å": {"Mo–O": 1.641}, "bond_order": 2.02, "relaxed_force_constant_N_per_m": 911, "ligand's_intrinsic_charge_e": -0.4}, {"ligand": "Br", "count": 3, "distances_Å": {"Mo–Br": 2.392}, "bond_order": 0.94, "relaxed_force_constant_N_per_m": 227, "ligand's_intrinsic_charge_e": -0.29}], "angles_degrees": {"Br–Mo–Br": [103, 115], "Br–Mo–O": [104, 115]}, "centre's_charge_e": {"intrinsic": 1.23, "Bader": 1.99}, "centre's_intrinsic_spin_population": 0.85, "dipole_moment_D": 0.83, "highest_filled_level_eV": -7.02, "orbital_gap_eV": 2.8, "zero_point_energy_kJ_per_mol": 15.1, "entropy_at_298_K_J_per_mol_K": 403, "strongest_harmonic_infrared_bands_[cm⁻¹,km/mol]": [[135, 6], [206, 1], [269, 5], [323, 139], [1072, 164]], "atoms_Å": "Mo 0.000 0.000 0.000; O 0.386 -1.407 -0.751; Br -2.345 0.387 0.268; Br 0.644 1.693 -1.561; Br 1.335 0.512 1.918"}}, {"species": "H2", "name": "hydrogen", "formula": "H2", "smiles": "[H][H]", "spin": "singlet"}, {"species": "Mo(O)HBr2", "name": "dibromohydridooxomolybdenum", "formula": "HBr2MoO", "spin": "doublet", "⟨S²⟩_in_ωB97M-V": 0.757, "starts_relaxed": {"by the learned potential": 16, "by DFT, until clearly higher": 5}, "in_PBE0-D3(BJ)": {"bonds_to_the_centre": [{"ligand": "O", "count": 1, "distances_Å": {"Mo–O": 1.639}, "bond_order": 2.07, "relaxed_force_constant_N_per_m": 928, "ligand's_intrinsic_charge_e": -0.4}, {"ligand": "H", "count": 1, "distances_Å": {"Mo–H": 1.664}, "bond_order": 0.87, "relaxed_force_constant_N_per_m": 236, "ligand's_intrinsic_charge_e": -0.11}, {"ligand": "Br", "count": 2, "distances_Å": {"Mo–Br": 2.394}, "bond_order": 0.91, "relaxed_force_constant_N_per_m": 227, "ligand's_intrinsic_charge_e": -0.32}], "angles_degrees": {"Br–Mo–Br": [120], "Br–Mo–H": [97], "Br–Mo–O": [118], "H–Mo–O": [97]}, "centre's_charge_e": {"intrinsic": 1.15, "Bader": 1.91}, "centre's_intrinsic_spin_population": 0.96, "dipole_moment_D": 0.61, "highest_filled_level_eV": -7.3, "orbital_gap_eV": 3.73, "zero_point_energy_kJ_per_mol": 31.0, "entropy_at_298_K_J_per_mol_K": 363, "strongest_harmonic_infrared_bands_[cm⁻¹,km/mol]": [[269, 8], [340, 73], [414, 35], [1084, 173], [2016, 34]], "atoms_Å": "Mo 0.000 0.000 0.000; O 0.430 -1.543 -0.349; H 0.043 0.578 -1.560; Br 1.686 1.449 0.887; Br -2.318 0.445 0.402"}}, {"species": "HBr", "name": "hydrogen bromide", "formula": "HBr", "smiles": "Br", "spin": "singlet"}], "run_times": ["search over shapes, conformers and spins, with the learned potential OrbMol-v2, 4 runs (2 to 5 atoms): 10 to 20 s each on 4 vCPUs (AMD EPYC).", "PBE0-D3(BJ) relaxations and vibrations, in the DFT code, 4 runs (2 to 5 atoms): 3 to 3,695 s each on 4 vCPUs (AMD EPYC).", "single points in four functionals, with PBE0's charges and bond orders, in the DFT code, 4 runs (2 to 5 atoms): 10 to 218 s each on 4 vCPUs (AMD EPYC).", "PBE0 single points without and with spin–orbit coupling, in the DFT code, 5 runs (2 to 7 atoms): 3 to 107 s each on 4 vCPUs (AMD EPYC).", "CCSD(T) in a triple-zeta basis, and MP2 in a quadruple-zeta one, in the DFT code, 2 runs (5 to 7 atoms): 678 to 810 s each on 16 vCPUs (AMD EPYC).", "CCSD(T) in a triple-zeta basis, and MP2 in a quadruple-zeta one, in the DFT code, 2 runs (2 atoms): 3 s each on 4 vCPUs (AMD EPYC).", "CCSD(T) in a triple-zeta basis, and MP2 in a quadruple-zeta one, in the DFT code (5 atoms): 278 s on 8 vCPUs (AMD EPYC).", "search for the saddle point, with the learned potential OrbMol-v2 (7 atoms): 99 s on 4 vCPUs (AMD EPYC).", "PBE0-D3(BJ) saddle search and vibrations, in the DFT code (7 atoms): 865 s on 8 vCPUs (AMD EPYC).", "single points in four functionals, with PBE0's charges and bond orders, in the DFT code (7 atoms): 102 s on 8 vCPUs (AMD EPYC)."]}